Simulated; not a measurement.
{"formula": "LuBiO3", "space_group": "C2/c", "property": "point defect", "of": {"defect": "Lu on Bi's site"}, "method": {"name": "r²SCAN supercell at one k-point, searched from several starting structures in PBEsol, corrected for its size, and set against HSE06's band edges", "program": "VASP 6.6.1, with our DFT code for the band edges and the permittivity, and pydefect 0.10.1 for the correction"}, "notes": ["The band edges are HSE06's, by our DFT code, 4.1 eV apart. Aligned by the mean electrostatic potential, HSE06's valence-band top lies 0.59 eV below r²SCAN's, and its conduction-band bottom 0.20 eV above r²SCAN's, whose gap is 3.32 eV with the supercell's settings. These values leave out spin–orbit coupling, which narrows the ground state's gap by 0.31 eV. Unless it is said below, a deep level stays put while those edges move, so its depth changes by that edge's shift.", "An electron that might trap itself beside it wasn't sought. This Lu has no valence electron left to give once the defect's charge is 0, so at +2 the further holes are on the host's atoms. Only the nearest neighbours are listed, so longer bonds may be left out.", "The remaining notes are on the crystal's structure and ground state.", "With spin–orbit coupling a gap in r²SCAN is usually too narrow, so it needn't be nearer the real one than the gap without."], "caution": "Some of these results are doubtful; see the notes after them.", "structure": {"cell": {"a": 10.25, "b": 6.096, "c": 10.459, "beta": 108.45}, "sites": [["Lu", "4c", 0.25, 0.25, 0], ["Lu", "4e", 0, 0.2497, 0.25], ["Bi", "8f", 0.1362, 0.1689, 0.6347], ["O", "8f", 0.0774, 0.1713, 0.0792], ["O", "8f", 0.1489, 0.0356, 0.8274], ["O", "8f", 0.1673, 0.4593, 0.368]], "relaxed_in": "r²SCAN", "starting_structure": "a calculated one from the Alexandria database"}, "values": {"stable_charges": null, "transition_levels": null, "formation_energy_with_fermi_level_at_valence_band_top_eV": null, "formation_energy_with_fermi_level_in_mid_gap_eV": null}, "ground_state": {"method": "r²SCAN", "program": "our DFT code", "energy_above_hull_meV_per_atom": 31, "magnetic_order": "none"}, "notes_on_the_results": {"notes": ["Charges from +2 to −2 were calculated, in a supercell of 60 atoms whose images lie 10.3 Å apart. There, at one mean-value k-point, away from Γ, VASP relaxed 19 defect structures with PBEsol, and then, with r²SCAN, the best at each charge that the defect held. A relaxation stops, often at its first step in the second functional, once it is predicted to gain under 4 meV more in the first or 8 meV in the second, and that gain is counted. One that runs out of steps may have up to 50 meV left. The size correction (after Kumagai and Oba) uses a static permittivity of 14 to 41 by axis. Of two sites it is on the one that is lowest at a charge of 0, by 0.00 eV in PBEsol. Its other charges were started only there, and on another site its levels may differ.", "The defect's levels aren't settled, since at a charge of +2 and −2 the whole cell rearranged. Started from the same rearrangement, the perfect supercell gains nothing that matters in PBEsol, so the rearrangement is the defect's own, and reaches too far for this cell.", "The study goes on without counting those runs of the defect, so none of the numbers below is settled. As the Fermi level rises through the gap, the defect's charge goes from +2 to +1, then 0, then −2. (+2/+1) lies 0.51 eV above the valence-band top and 3.59 eV below the conduction-band bottom. (+1/0) lies 0.71 eV above the valence-band top and 3.39 eV below the conduction-band bottom: its hole traps itself on and around one O (one with 1 Bi and 3 Lu neighbours). That comes from the closed shell's own orbital, counted from the band edge, which avoids the self-interaction that spreads such a carrier. This level moves with that edge, so HSE06's shift is no part of its depth. In our tests a carrier that spreads this far over its neighbours came out 0.2 to 0.3 eV too deep in a cell of the usual size. This study doesn't try the perfect crystal, which may trap a hole as deeply by itself. (0/−2) lies 3.55 eV above the valence-band top and 0.55 eV below the conduction-band bottom. It takes more than one electron at once (negative U), and there the charge −1 lies 0.20 eV higher.", "At a charge of 0, it has 5 O at 2.16 to 2.40 Å, where Bi had 4 O at 2.14 to 2.59 Å, and lies 0.3 Å off the site. At a charge of +2, it has 6 O at 2.13 to 2.36 Å, where Bi had 4 O at 2.14 to 2.59 Å, and lies 0.8 Å off the site, and one O atom has moved 1.0 Å towards the defect's site, and two O have formed a bond of 1.52 Å. At a charge of −2, it has 6 O at 2.20 to 2.41 Å, where Bi had 4 O at 2.14 to 2.59 Å, and lies 0.5 Å off the site, and one O atom has moved 1.2 Å towards the defect's site. At a charge of +1 the defect has the trapped hole. 27% of its orbital is on one O, with 20% on one Bi and 27% in all on two more O nearby. The first O's 3 bonds to Lu, of 2.16 to 2.26 Å, lengthen by between 0.07 and 0.21 Å, and its bond to Bi, of 2.46 Å, shortens by 0.18 Å. The O moves 0.21 Å relative to those neighbours.", "Formation energy, not settled: 1.03 eV with the Fermi level in mid-gap (−0.19 eV at the valence-band top and −0.07 eV at the conduction-band bottom), under the conditions of growth that favour the defect most, with chemical potentials, counted from the elements at 0 K, of −6.44 eV for Lu and 0.00 eV for Bi, in equilibrium with solid Bi₂O₃ from the Materials Project and solid Lu₂O₃ from the Materials Project. Where the energy is below zero, the defect would form until it had moved the Fermi level. These energies put the crystal 31 meV per atom above its competing phases of other formulas, so it is taken as level with them, which narrows the chemical potentials' range or fixes them.", "At a charge of −2 the defect can capture a hole from the valence-band top, which frees 3.36 eV. Its luminescence isn't settled, since its levels aren't, so these numbers are only for information. The atoms then move, by 6.3 amu^½ Å in mass-weighted distance, and give 0.87 eV to phonons, so the emission peaks at 2.48 eV. Of that relaxation, 0.26 eV is the correction for the cell's size, mostly for the ions' polarisation beyond it. The motion and its forces are only those within the cell. By the forces that set off that motion, the phonons' mean energy is 37 meV, and so the Huang–Rhys factor is 24. That makes the band 0.42 eV wide at half its height in the cold, and 0.54 eV at 300 K. The two states' parabolas cross 1.8 eV up, which is the classical barrier to capture without light. Any error in HSE06's gap passes into these energies. This capture is at the level (−1/−2), 3.36 eV above the valence-band top and 0.75 eV below the conduction-band bottom. That isn't among the levels above, since the state at a charge of −1 misses being stable by 0.20 eV where it comes nearest. In that state, with one unpaired electron and 63% of the atoms' spin on one Bi, it has 6 O at 2.19 to 2.44 Å, where Bi had 4 O at 2.14 to 2.59 Å, and lies 0.4 Å off the site, and one O atom has moved 1.1 Å towards the defect's site.", "At a charge of +2 and −2 at least one starting structure didn't settle, or rearranged the whole cell, and is left out.", "These further numbers aren't settled. States at a charge of +2 and −2 aren't counted, since the whole cell rearranged. If they are counted, then by r²SCAN's own states, at +2, 0, −1 and −2, without the trapped one, (+2/0) lies 0.91 eV above the valence-band top, and (0/−2) lies 0.64 eV below the conduction-band bottom.", "The remaining notes are on the crystal's structure and ground state.", "The crystal's relaxation began in space group Cc with 20 atoms in the primitive cell, and ended within 0.03 Å of the higher symmetry of space group C2/c.", "Without spin–orbit coupling, a wide gap in r²SCAN of an oxide of Bi is typically within about 10% of the measured edge of absorption."], "on_the_method": {"known_error": "This sort of defect wasn't checked systematically, but donors' levels deeper than 0.1 eV were 0.4 eV from measured ones on average, and anion vacancies' 0.6 eV; formation energies were 0.5 eV off for Schottky and Frenkel pairs, nearly all in halides, and a like calculation of neutral oxygen vacancies was 0.8 eV off."}}, "run_times": {"this_property": ["Our DFT code, r²SCAN single point (20 atoms, 32 k-points): 19 s on 4 vCPUs (Intel Xeon).", "Our DFT code, r²SCAN single point (20 atoms, 120 k-points): 14 s on 16 vCPUs (AMD EPYC).", "Our DFT code, HSE06 single point with band energies (20 atoms, 18 k-points, bands at 4 k-points): 99 s on 16 vCPUs (AMD EPYC).", "Our DFT code, r²SCAN single point with band energies (20 atoms, 64 k-points, bands at 4 k-points): 33 s on 4 vCPUs (Intel Xeon).", "Our DFT code, r²SCAN DFPT Γ-point phonons, permittivity and Born charges with their ground state (20 atoms, 32 k-points, further k-points of its own for the field's response): 71 s on 16 vCPUs (AMD EPYC).", "Our DFT code, r²SCAN DFPT Γ-point phonons with their ground state (20 atoms, 108 k-points): 2.6 min on 16 vCPUs (AMD EPYC).", "pydefect, finite-size charge corrections, 27 runs: 2 to 4 s each on 4 vCPUs, summing to 62 s.", "Its runs, timed or not, include those on the perfect crystal, and any on an element, but not those behind its hull of competing phases."]}}